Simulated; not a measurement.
{"formula": "SrCuTiSe3", "space_group": "Cmcm", "property": "band gap", "method": {"name": "HSE06, without phonons or spin–orbit coupling", "program": "dft", "known_error": "In our tests on 44 magnetic insulators of 3d metals, HSE06 missed the measured gap, mostly an edge of absorption, by 0.7 eV on average, and was usually too wide."}, "notes": ["The least direct gap is taken within one spin.", "HSE06's band edges were sought on its k-mesh, at points where the ground state's bands lie at or near their edges, and where its own levels pointed to a narrower gap. So a place that symmetry doesn't fix is usually taken from those bands, and is only rough.", "HSE06 can hold up moments and open a false gap in a compound that is really a metal, as many with one d electron or a mixed valence are.", "Coordinates of k are in the reciprocal axes of the conventional cell.", "The remaining notes are on the crystal's structure and ground state.", "r²SCAN can choose the wrong magnetic order, or give one to a crystal that really has none."], "caution": "The crystal's structure or ground state is in some doubt; see the notes after the results.", "structure": {"cell": {"a": 3.958, "b": 13.346, "c": 9.928}, "sites": [["Sr", "4c", 0, 0.2442, 0.25], ["Cu", "4c", 0, 0.529, 0.25], ["Ti", "4a", 0, 0, 0], ["Se", "4c", 0, 0.9252, 0.25], ["Se", "8f", 0, 0.3686, 0.5518]], "relaxed_in": "r²SCAN", "starting_structure": "a calculated one from the Alexandria database"}, "values": {"band_gap_eV": 1.34, "gap_type": "indirect", "valence_top_at": "Γ", "conduction_bottom_at": "near k = (0.53, 0, 0)", "least_direct_gap_eV": 1.63, "least_direct_gap_at": "Γ"}, "ground_state": {"method": "r²SCAN", "program": "dft", "energy_above_hull_meV_per_atom": 54, "band_gap_eV": 0.31, "magnetic_order": "ferromagnetic", "kind_of_order_is_decided_in_this_method": false}, "notes_on_the_results": {"notes": ["Both edges belong to the majority spin.", "The remaining notes are on the crystal's structure and ground state.", "The magnetic order is undecided, since the lowest states are too close to rank with confidence."]}, "run_times": {"this_property": ["HSE06 single point with band energies (12 atoms, 48 k-points, bands at 7 k-points, spin-polarised): 1.8 min on 16 vCPUs (Intel Xeon)."]}}